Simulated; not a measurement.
{"formula": "(H3O)LiSO4", "space_group": "Pna2_1", "property": "Pockels effect", "method": {"name": "r²SCAN perturbation theory for χ⁽²⁾, the Raman tensors, the Born charges and the vibrations at Γ, in a clamped cell at 0 K and at low optical frequency", "program": "The DFT code, with our own scripts for combining those by Veithen, Gonze and Ghosez's formula", "known_error": "The error of these figures isn't known, since our tests against measurement counted no such run."}, "notes": ["The groups that contain hydrogen are held in one orientation here. In a real crystal such groups often turn or are disordered, which can average their share of the effect away.", "A direction in square brackets is a lattice vector's.", "The remaining notes are on the crystal's structure and ground state.", "The gap in r²SCAN is typically 20 to 30% too narrow, by our tests."], "caution": "Some of these results are doubtful; see the notes after them.", "structure": {"cell": {"a": 8.425, "b": 8.345, "c": 5.622}, "sites": [["Li", "4a", 0.1989, 0.0825, 0], ["H", "4a", 0.01, 0.1793, 0.4846], ["H", "4a", 0.0926, 0.6471, 0.923], ["H", "4a", 0.1003, 0.3388, 0.3594], ["S", "4a", 0.1891, 0.9361, 0.5024], ["O", "4a", 0.0133, 0.2995, 0.4678], ["O", "4a", 0.0221, 0.9887, 0.5301], ["O", "4a", 0.1984, 0.7753, 0.4032], ["O", "4a", 0.2319, 0.554, 0.8396], ["O", "4a", 0.2322, 0.4427, 0.2392]], "relaxed_in": "r²SCAN", "starting_structure": "a calculated one from the Materials Cloud three-dimensional crystals database, as copied in the data set Massive Atomic Diversity"}, "values": {"largest_r_pm_per_V": null, "largest_n3r_pm_per_V": null, "largest_n3r_over_the_permittivity_along_the_field_pm_per_V": null}, "ground_state": {"method": "r²SCAN", "program": "dft", "energy_above_hull_meV_per_atom": 10, "magnetic_order": "none"}, "notes_on_the_results": {"notes": ["This run failed a check, so its figures are only in these notes, as calculated, and aren't given as values. Most of the result comes from the ions, and a proton lies in a short hydrogen bond. Harmonic vibrations describe such a bond poorly, since they leave out the proton's zero-point motion and tunnelling.", "The electrons' response keeps r²SCAN's own gap, which is about 6.5 eV on its k-mesh, though a mesh can miss the band edges. The cell is clamped, as above its acoustic resonances, so the part that a piezoelectric strain adds is left out.", "r in pm/V, with its electrons' and its ions' parts in brackets, and x, y and z along a, b and c: r₁₃ = +0.71 (+0.12, +0.58), r₅₁ = +0.70 (+0.13, +0.57), r₂₃ = −0.51 (+0.27, −0.78), r₃₃ = −0.31 (−0.19, −0.13), r₄₂ = +0.13 (+0.28, −0.16), and symmetry gives the rest.", "The largest coefficient for any polarisation of the light and direction of the field is 0.75 pm/V, for light polarised along [101] and a field at θ = 59° from z and φ = 0° from x. The clamped permittivity along that field is 6.19.", "Of that coefficient, taken as positive, the electrons give +0.11 pm/V and the ions +0.64. An assumed error of 0.06 eV/Å² in the force constants could change the largest r by about 0.09 pm/V.", "The electrons' refractive index n at low frequency is 1.501 for light polarised along a, 1.513 along b and 1.468 along c. A field E changes the refractive index n by −n³rE/2.", "The product n³r reaches 2.50 pm/V, for about the same light and field as r.", "The ratio of n³r to the clamped permittivity along the field reaches 0.48 pm/V, for light polarised along a and a field along c. There n is 1.501, the clamped permittivity is 5.01, and r is 0.71 pm/V, of which the electrons give +0.12 pm/V and the ions +0.58. The ions' largest parts come from the vibrations at 1018 cm⁻¹ (+0.26 pm/V, with its kinetic energy 62% on O and 34% on S) and 415 cm⁻¹ (+0.24 pm/V, with 65% on Li and 32% on O). An assumed error of 0.06 eV/Å² in the force constants could change the r in the largest n³r over the permittivity by about 0.09 pm/V.", "A proton lies in a short hydrogen bond, which harmonic vibrations describe poorly, so the ions' part is rough."]}, "run_times": {"this_property": ["r²SCAN DFPT Raman tensors and χ⁽²⁾ with their ground state (40 atoms, 12 k-points, 36-point k-mesh for the density and further k-points of its own for the field's response): 38 s on 16 vCPUs (AMD EPYC).", "r²SCAN DFPT Γ-point phonons, permittivity and Born charges with their ground state (40 atoms, 24 k-points, further k-points of its own for the field's response): 3.0 min on 4 vCPUs (AMD EPYC 9R45).", "Together these used 22 vCPU-minutes."]}}